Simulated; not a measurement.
{"formula": "Sr2Ga2Sn3", "space_group": "Cmcm", "property": "optical response and colour of a metal", "method": {"name": "r²SCAN", "program": "dft", "known_error": "In our tests on 21 metals, its reflectance near 633 nm missed the measured one by 4 percentage points in the median, but by 19 to 28 in copper, TiN and AuAl₂, and in an earlier test by 38 in VN."}, "notes": ["The spectrum is that of independent particles, without local fields or spin–orbit coupling. The free electrons' damping isn't calculated, but taken as 0.1 eV. The transitions between bands are smeared by 0.1 eV, and their lifetimes, which would smooth peaks and dips, are left out.", "A reflectance is a flat surface's at normal incidence, and the colour is that of its mirror reflection in daylight. They and ε are means over polarisations. The film is free-standing and has that mean ε, and the sunlight is AM1.5G. The sphere is far smaller than the wavelength, and a value for a range is a mean over photon energy. The dip is the lowest clear local minimum from 390 to 750 nm, and its place is only rough.", "The lowest plasmon is taken as the first energy at which ε₁ rises through zero with an ε₂ under 2, or under 5 if that zero is sharp. The strongest peak of energy loss can lie far higher. Over 8 eV ε₁ often grazes zero, so the plasmon can be many eV wide, and another zero could have counted. Its energy hasn't been tested against measurement."], "structure": {"cell": {"a": 4.999, "b": 21.186, "c": 7.557}, "sites": [["Sr", "4c", 0, 0.0445, 0.25], ["Sr", "4c", 0, 0.8394, 0.25], ["Ga", "8f", 0, 0.3054, 0.5518], ["Sn", "4c", 0, 0.2152, 0.25], ["Sn", "8f", 0, 0.433, 0.0603]], "relaxed_in": "r²SCAN", "starting_structure": "a calculated one from the Alexandria database"}, "values": {"unscreened_plasma_energy_of_free_electrons_eV": 3.91, "least_unscreened_plasma_energy_over_polarisations_eV": 3.31, "polarisation_of_plasmon_and_onset": "along c", "lowest_plasmon_eV": 12.09, "interband_onset_eV": null, "reflectance_percent": {"450 nm": 53, "550 nm": 56, "633 nm": 56, "650 nm": 57}, "permittivity_at_633_nm": {"ε1": -2.6, "ε2": 19}, "dip_in_reflectance": {"wavelength_nm": 450, "reflectance_percent": 53}, "interband_ε2": {"0.5 eV": 69, "0.75 eV": 49, "1 eV": 36, "1.25 eV": 26, "1.5 eV": 23, "2 eV": 19, "3 eV": 15, "5 eV": 4.8}, "plasmonic_quality_−ε1/ε2_at_633_nm": 0.14, "colour_CIELAB": {"L*": 79, "a*": 0, "b*": 2, "C*": 2}, "sunlight_absorbed_by_an_opaque_piece_percent": 39, "daylight_through_a_10_nm_film_percent": 24, "width_of_hyperbolic_range_eV": 0.0, "absorption_of_a_small_sphere_in_water_um2_per_um3": {"400 to 700 nm": 16, "700 to 1350 nm": 5.5}, "mean_interband_ε2_from_800_to_2500_nm": 38}, "ground_state": {"method": "r²SCAN", "program": "dft", "energy_above_hull_meV_per_atom": 116, "magnetic_order": "none"}, "notes_on_the_results": {"notes": ["The free electrons' plasma energy is 3.91 eV (4.2 along a, 3.3 along b and 4.2 along c). The plasmon is given for light polarised along c, where the crystal conducts best. That polarisation's ε₁ first rises through zero at 1.41 eV, but with an ε₂ of 25 that is too damped to count as a plasmon. The lowest zero that is sharp, or has little loss, is the plasmon at 12.09 eV.", "For light polarised along c, the ε₂ of the transitions between bands is already over 1 at 0.3 eV, the lowest energy that is looked at, so no onset is given. A clear window, in which it stays under 1 just above the plasmon, is looked for only where the plasmon lies under 5 eV.", "At 633 nm, by axis, ε is −4.6 + 14i along a, −3.8 + 20i along b and 0.69 + 22i along c. Depending on the polarisation, it reflects 55% along a, 58% along b and 55% along c, a contrast of 3 points.", "The absorption of a small sphere of it in water has no strong, clear peak between 0.5 and 5 eV, but rises to 103 μm² per μm³ by 5 eV. The sphere's plasmon needs ε₁ near −3.5 and a small ε₂.", "From 1.41 eV to 1.73 eV, ε₁ is negative for one polarisation and positive for another, and that is the widest of several such stretches. But to count as hyperbolic it has to be larger in size than ε₂ in both, and no such range is 0.05 eV wide. Within that stretch it comes nearest at 1.60 eV, where ε is −11 + 19i along a, −3.4 + 24i along b and 0.60 + 24i along c.", "The remaining notes are on the crystal's structure and ground state.", "Another structure of this formula, one from Alexandria in space group C2/m, lies 60 meV per atom below the crystal."]}, "run_times": {"this_property": ["r²SCAN single point with independent-particle optics (14 atoms, 162 k-points, 219 bands, k·p interpolation between the k-points): 2.6 min on 4 vCPUs (Intel Xeon)."]}}